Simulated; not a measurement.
{"property": "core-level binding energies and their shifts (XPS)", "surface": "Si(100)-(2×1), with one H on each dimer atom", "species": "What this step leaves on the surface.", "step": "Ligand exchange on a hydrogen-ended face, on Si(100)-(2×1), with one H on each dimer atom: HfI₄ binds at Si–H and loses I as HI", "equation": "Si–H* + HfI₄ → Si–HfI₃* + HI", "notation": "A star marks what is bound to the surface.", "molecules": ["HfI₄, hafnium tetraiodide", "HI, hydrogen iodide"], "structure_from": "r²SCAN+rVV10 in our DFT code relaxed it, after a search with a learned potential. In that functional the step's energy is +1.28 eV, where a negative one is downhill. That doesn't show that the step occurs, and the product may have lower forms.", "series": ["Core levels after a step on several surfaces: HfI₄ binds at X–H and loses I as HI, changing the surface", "Core levels after a step on Si(100)-(2×1), with one H on each dimer atom: MI₄ binds at Si–H and loses I as HI, changing the central atom M", "Core levels after a step on Si(100)-(2×1), with one H on each dimer atom: HfL₄ binds at Si–H and loses L as HL, changing the ligand L"], "slab": "The slab was cut from the bulk crystal, with 7 atomic layers and an H-capped back. The lowest 2 layers and their H are held. Here its cell has 56 Si, 23 H, Hf and 3 I in all, on 1.18 nm², which makes 0.85 of the added species per nm². This is the flat monohydride, whereas a wafer that was last cleaned in HF is rougher and richer in H.", "definition": "A binding energy is the energy that takes one electron out of that atom's core shell, with the other electrons relaxed and the nuclei held, as in the main line of an X-ray photoelectron spectrum (XPS). It counts from the clean face's vacuum level, with the substrate's own lines held where they are on the clean face, as spectra are aligned in practice. A measured spectrum counts from the sample's Fermi level, and so lies several eV lower, so it's the distances between the lines here, the substrate's included, that compare with one. A shift is this line less the other, so that a positive one is a higher binding energy. Its initial-state part is the change in the depth of the shell's Kohn–Sham level without a hole, and its final-state part is the rest, which is negative where the hole is better screened. Satellites, multiplets and vibrations are left out.", "method": "Plane-wave PAW DFT in VASP 6.6.1, in r²SCAN, HSE06 and PBEsol, all on that one structure, with a cutoff of 450 eV, real-space projectors, Gaussian smearing of 0.05 eV, a shifted 2×2 mesh, and the Coulomb kernel cut off across the vacuum. The PAW files are Si_GW, H, Hf_sv_GW and I. Each energy is the difference of two self-consistent total energies, with and without the hole (ΔSCF). The hole is spherical and has no spin, and the rest of the core is frozen. The runs have no spin. The electron leaves the slab. Our own classical correction turns the thin slab, with a hole in every cell, into a thick solid with one hole. It treats the hole as a charge in a layered dielectric (after Komsa and Pasquarello, Phys. Rev. Lett. 110, 095505, 2013), whose permittivity is the slab's own answer to a field in r²SCAN. With a hole the bands' fillings are held, with few or no empty bands, so VASP's warnings of too few bands and of their order are expected. The energy is minimised until a step gains under 3 meV, or for at most 16 steps (twice, if those still gain over 30), in PBEsol from the ground state's orbitals, and then in each other functional from the last one's. That aims at the state which grows out of the ground state, though where the hole pulls an empty level down, electrons can drift into it. HSE06 took one point of that mesh, plus r²SCAN's change from there to the whole mesh. Charges are Bader's, from critic2, and count the hole's own. They're only a rough guide to a shift, since a hole makes its atom's basin swell, and the border between two atoms of one element moves easily. So a species' gain of Bader electrons overstates what the hole draws from the slab, most of all where its atom is bonded to the surface. A bond here is a distance within about 0.4 Å of the sum of two covalent radii.", "scale": "The calculation gives only differences, so each functional is made to match one measured line of each element, which no shift depends on: Hf 4f7/2 at 14.2 eV from the Fermi level in hafnium (as given by the X-Ray Data Booklet), with HSE06 made to match r²SCAN on HfCl4 gas instead; I 3d5/2 at 627.56 eV in HI gas (as given by Beach, 1985); Si 2p3/2 at 107.1 eV in SiH4 gas (our estimate from the 107.3 eV that Ozaki et al., 2016 give for Si 2p, which we take for the doublet's centre). ", "known_errors": "Our lab check was on bare and ended faces of Si, Ge, diamond and SiC, small organic molecules on Si and Ge, and bare III–V faces. r²SCAN missed 31 measured shifts between two lines of one element in one sample by 0.12 eV on average, or 25% of their mean size (HSE06 by 0.12 eV and PBEsol by 0.14 eV), and by 0.6 at most, and had the right sign in 24 of the 25 of 0.2 eV or more. It missed 6 distances between lines of unlike elements by 0.17 eV on average, or 0.06% (HSE06 by 0.16 eV and PBEsol by 0.24 eV), and by 0.3 at most. In a change of those from one species or surface to another it missed by 0.23 eV, or 25% of the changes' mean size. That met our own marks. It had no case like this one, with such a species on this sort of substrate, so these values' errors may be larger. A transition metal's own line in a compound is less sure: r²SCAN missed 6 measured shifts of Ti, Cr, Fe and Co between gases by 0.45 eV on average, or 18% (HSE06 by 0.30 eV). The scale of Hf is set in a metallic crystal, and carries over to other materials less well. On such scales r²SCAN's binding energies of gases were off from measurements by -0.1 to +0.1 eV for Sn, -1.2 to -0.3 eV for Ti, -1.1 to -0.3 eV for Cr, +0.3 to +0.4 eV for Fe and +0.2 to +0.9 eV for Co (at most 0.3%), and no other element was tested. A distance between such a line and another element's has that error too, and shifts between like compounds should be surer. On the molecules by which we chose the PAW files, r²SCAN's shifts differed on average from those of all-electron PySCF, whose whole core relaxes, by 0.04 eV for Hf (2%; 3 molecules; 0.25 eV in the final-state part alone), 0.05 eV for I (1%; 3 molecules; 0.32 eV in the final-state part alone) and 0.18 eV for Si (7%; 6 molecules; 0.11 eV in the final-state part alone). In tests on a few insulators and semiconductors, a line moved by 0.03 eV on average and 0.16 at most with the holes twice as far apart, at the same coverage (21 holes, in PBEsol); by 0.03 eV on average and 0.10 at most with a thicker slab (9 holes, in PBEsol); by 0.01 eV on average and 0.08 at most with a finer k-mesh (15 holes, in PBEsol); by 0.03 eV on average and 0.13 at most with a cutoff of 600 eV and exact projectors (9 holes, in r²SCAN). No shift of a surface species from a free molecule was checked against measurements, and such a one also has the error of the face's vacuum level. The lines are for this coverage, and include the field of the species in the other cells. In three PBEsol tests outside metals, a quarter of the coverage moved a line by 0.14 to 0.37 eV, or 14 to 27% of the species' change to the vacuum level. A line also depends on its structure: bonds 0.02 Å shorter moved one molecule's Hf 4f by 0.22 eV.", "substrate": {"about": "Its own lines are of a hole on one atom near the clean slab's middle, which is only 4 Å under its outermost atoms, moved by their initial-state shifts to the mean of that element's atoms there.", "binding_energy_eV": {"Si 2p3/2": {"r²SCAN": 103.85, "HSE06": 103.91, "PBEsol": 103.99}}, "standard_deviation_of_those_atoms'_levels_in_r²SCAN_eV": {"Si": 0.17}, "electronic_permittivity_in_the_slab's_middle_in_r²SCAN": 11.5, "change_of_the_vacuum_level_from_the_clean_face's_in_r²SCAN_eV": 0.04}, "lines": [{"line": "Hf 4f7/2", "atom": "Hf1", "which_is": "Hf in HfI3, bonded to 3 I, and to Si of the surface", "atoms_like_it_with_itself": 1, "bond_lengths_ang": {"I": [2.66, 2.66, 2.67], "surface Si": [2.65]}, "height_over_the_clean_face's_outermost_heavy_atom_ang": 2.7, "doubt": "Its energy was slow to settle, probably as electrons drifted into a level that the hole pulls down. So every functional's value may include some or all of that transfer, and a measured line may be split, or lie higher. ", "binding_energy_eV": {"r²SCAN": 21.36, "HSE06": 21.42, "PBEsol": 21.05}, "shifts": [{"from": "free HfI4's Hf bonded to 4 I", "eV": {"r²SCAN": -1.93, "HSE06": -1.92, "PBEsol": -1.91}, "initial-state_part_in_r²SCAN_eV": -0.31, "final-state_part_in_r²SCAN_eV": -1.62}], "in_r²SCAN": {"bader_charge_without_and_with_the_hole_e": [1.82, 1.42], "species'_gain_of_bader_electrons_with_the_hole": 0.66, "correction_for_the_hole's_images_already_included_eV": 2.89}}, {"line": "I 3d5/2", "atom": "I2", "which_is": "I in HfI3, bonded to Hf", "atoms_like_it_with_itself": 3, "bond_lengths_ang": {"Hf": [2.66]}, "height_over_the_clean_face's_outermost_heavy_atom_ang": 3.2, "binding_energy_eV": {"r²SCAN": 624.99, "HSE06": 625.04, "PBEsol": 624.99}, "shifts": [{"from": "free HfI4's I bonded to Hf", "eV": {"r²SCAN": -1.31, "HSE06": -1.31, "PBEsol": -1.33}, "initial-state_part_in_r²SCAN_eV": -0.02, "final-state_part_in_r²SCAN_eV": -1.29}], "in_r²SCAN": {"bader_charge_without_and_with_the_hole_e": [-0.48, 0.14], "species'_gain_of_bader_electrons_with_the_hole": 0.27, "range_of_the_like_atoms'_initial-state_shifts_from_this_one_eV": [-0.1, 0.01], "correction_for_the_hole's_images_already_included_eV": 3.03}}, {"line": "Si 2p3/2", "atom": "Si3", "which_is": "surface Si bonded to 3 Si, and to Hf of the species", "atoms_like_it_with_itself": 1, "bond_lengths_ang": {"Si": [2.37, 2.38, 2.43], "species Hf": [2.65]}, "height_over_the_clean_face's_outermost_heavy_atom_ang": 0.1, "binding_energy_eV": {"r²SCAN": 103.61, "HSE06": 103.72, "PBEsol": 103.78}, "shifts": [{"from": "the substrate's own line", "eV": {"r²SCAN": -0.24, "HSE06": -0.2, "PBEsol": -0.21}, "initial-state_part_in_r²SCAN_eV": -0.26, "final-state_part_in_r²SCAN_eV": 0.02}], "in_r²SCAN": {"bader_charge_without_and_with_the_hole_e": [-0.27, -1.39], "correction_for_the_hole's_images_already_included_eV": 2.62}}], "agreement_of_the_functionals": {"shifts_whose_sign_they_agree_on": 3, "shifts_whose_sign_they_disagree_on": 0, "their_mean_span": "0.03 eV, or 3% of the shifts' mean size"}, "clean_face's_top_atoms'_binding_energies_in_r²SCAN_eV": ["Si bonded to H and 3 Si, 0.0 Å deep: 104.12", "Si bonded to 4 Si, 1.2 Å deep: 103.87"], "structure": {"about": "In Å, with z along the outward normal. The atoms with lines are numbered, and the rest of the species and the slab's nearest atoms follow.", "cell_ang": [[10.872, 0.0, 0.0], [0.0, 10.872, 0.0], [0.0, 0.0, 23.0]], "atoms": ["Hf1 0.00 0.00 0.00", "I2 -1.15 2.34 0.52", "Si3 -0.07 -0.33 -2.63", "I -1.29 -2.07 1.06", "I 2.52 0.06 0.88", "Si 0.87 1.43 -3.91", "Si -1.85 -1.27 -3.90", "Si 1.63 -2.06 -2.72", "H -3.50 3.02 -1.32", "H -3.26 -2.71 -1.34", "H 4.81 0.31 -1.34", "H 2.02 -2.50 -1.34", "H 2.29 2.79 -1.32", "Si 2.15 0.16 -5.41", "Si -0.59 -2.55 -5.41"]}, "run_times": ["the ground state of a slab in VASP, in PBEsol and then r²SCAN, with its answer to a field (83 atoms): 519 s on 16 vCPUs (AMD EPYC).", "the ground state of a slab in VASP, in PBEsol and then r²SCAN and then HSE06 (83 atoms): 626 s on 16 vCPUs (AMD EPYC).", "a core hole of a slab in VASP, in PBEsol and then r²SCAN, 3 runs (83 atoms): 282 to 288 s each on 16 vCPUs (AMD EPYC).", "a core hole of a slab in VASP, in PBEsol and then r²SCAN and then HSE06, 3 runs (83 atoms): 324 to 460 s each on 16 vCPUs (AMD EPYC, Intel Xeon)."]}